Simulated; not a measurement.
{"material": "amorphous Sb₁₇Se₇₃S₁₀", "family": "selector and phase-change alloys", "design": {"base": "Se", "second": "Sb", "second_percent": 17, "third": "S", "third_percent": 10, "fourth": null, "fourth_percent": 0}, "nominal_atomic_percent": {"S": 10.0, "Sb": 17.0, "Se": 73.0}, "method": "A learned potential (a NEP) made 4 melts of about 100 atoms at 1400 K. The DFT code then cooled them on r²SCAN+rVV10's own forces, from 1200 to 300 K at 14 K/ps under 0.3 GPa, at Γ, with large-core PAW datasets, a cutoff of 300 eV, a smearing of 0.15 eV, steps of 7 fs and a loose convergence of the electrons. It then relaxed the atoms and the volume at 0 K, with its usual datasets. The load was chosen to bring six trial glasses near their measured densities when a learned potential cooled them. So fast a quench leaves more disorder than a real glass has, and the composition may really crystallise or unmix. The DFT code calculated the cells in r²SCAN+rVV10 at Γ, without spin. A cell counts as relaxed if no force is over 0.15 eV/Å. A learned potential proposes how the ions follow a strain or a field, and directions in which it slides are pinned. That can leave one cell's modulus a fifth too high. The moduli are Voigt's averages, an upper bound. Neighbours are counted within 0.4 Å of the sum of their covalent radii but not across four-membered rings, and their means are over the atoms. The mean bond length averages each kind of bond's median. The formation energy is from the elements' crystals, in the same build and at the same cutoff but on their own k-meshes, with no correction. The electrons' responses are plain r²SCAN's. ε∞ and the Born charges are by perturbation theory, on a shifted 2×2×2 mesh. The spectrum is the DFT code's, of independent electrons on a 2×2×2 mesh, with the empty bands raised by HSE06's shift. Tauc's line is fitted where α is 100,000 to 400,000 per cm. The index is at 1550 nm, from that spectrum alone. The index leaves out the defects' absorption, below the Tauc gap or under 0.25 eV in r²SCAN. From that cut up to the foot of the range of Tauc's fit, or to 0.2 eV above the cut if that is higher, ε₂ is capped by a curve of Tauc's form, (1 − cut/E)², which is scaled to meet the spectrum there, so that ε₂ falls to zero with no step. That shape is a choice. The index's standard error holds the cut and the cap still. A nearly gapless cell's index can be a fifth from the others'. In plain r²SCAN the mean gap of the cells is 1.28 eV at Γ, but 1.16 eV on the spectrum's mesh, so a gap at Γ can overstate a cell's band gap.", "check_against_measurements": "None of these values has been checked against measurements.", "density_g_per_cm3": {"mean": 4.383, "standard_error": 0.025, "cells": 4}, "youngs_modulus_gpa": null, "refractive_index": {"mean": 2.746, "standard_error": 0.029, "cells": 4}, "static_dielectric_constant": {"mean": 11.63, "standard_error": 0.995, "cells": 4}, "tauc_gap_ev": {"mean": 1.544, "standard_error": 0.028, "cells": 4}, "mean_coordination": {"mean": 2.19, "standard_error": 0.016, "cells": 4}, "mean_bond_length_angstrom": {"mean": 2.457, "standard_error": 0.006, "cells": 4}, "formation_energy_ev_per_atom": {"mean": -0.021, "standard_error": 0.002, "cells": 4}, "reuss_lower_bound_on_youngs_modulus_gpa": null, "neighbours": {"S": {"S": {"number": 0.1, "median_distance_angstrom": 2.052}, "Sb": {"number": 0.65, "median_distance_angstrom": 2.479}, "Se": {"number": 1.225, "median_distance_angstrom": 2.216}}, "Sb": {"S": {"number": 0.382, "median_distance_angstrom": 2.479}, "Se": {"number": 2.676, "median_distance_angstrom": 2.62}}, "Se": {"S": {"number": 0.168, "median_distance_angstrom": 2.216}, "Sb": {"number": 0.623, "median_distance_angstrom": 2.62}, "Se": {"number": 1.226, "median_distance_angstrom": 2.359}}}, "spectrum": {"note": "Near and below the gap it includes the defect states that so fast a quench leaves. There one cell's transition can dominate, and so coarse a mesh can exaggerate it.", "photon_energy_ev": [0.5, 1.0, 1.5, 2.0, 2.5, 3.0, 3.5, 4.0, 4.5], "epsilon_2": [0.0, 0.0, 0.003, 1.515, 4.71, 7.462, 8.959, 9.586, 9.157]}, "each_cells_hse06_gap_between_levels_at_gamma_ev": [1.779, 1.642, 1.8, 1.824], "hse06_shift_of_the_spectrum_ev": 0.526, "each_cells_refractive_index": [2.669, 2.744, 2.76, 2.809], "notes_on_the_results": {"why_null": "Values of youngs_modulus_gpa and reuss_lower_bound_on_youngs_modulus_gpa that aren't known to be sound are left out.", "remarks": ["HSE06's highest filled and lowest empty levels at Γ may be a defect's.", "HSE06's shift is how much further apart it puts the six levels on each side of the gap, on average, than r²SCAN does.", "Tauc's line is fitted to the cells' mean r²SCAN spectrum of independent electrons, raised by HSE06's shift, where α is 100,000 to 400,000 cm⁻¹.", "The cells that have a spectrum have a mean density of 4.383 g/cm³.", "The index depends on the place and the shape of its cut. With a linear ramp from 0.2 eV below the cut to 0.2 eV above it, in place of the cap, it would be 2.746."]}, "run_times": ["melt and quench on a learned NEP in LAMMPS, and an anneal on PET-MAD-S 1.6, of which only 4 hot melts are used here, 6 runs (97 to 103 atoms): 959 to 1,343 s each on 4 vCPUs (AMD EPYC).", "r²SCAN+rVV10 dynamics in the DFT code, for one of a quench's four stages, 16 runs (97 to 103 atoms): 233 to 419 s each on one H100.", "r²SCAN+rVV10 relaxation, 4 runs (97 to 103 atoms): 310 to 835 s each on 8 vCPUs (Intel Xeon).", "r²SCAN optical spectrum and HSE06 levels in the DFT code, 4 runs (97 to 103 atoms): 173 to 319 s each on 16 vCPUs (AMD EPYC, Intel Xeon).", "r²SCAN+rVV10 elastic constants in the DFT code, with the ions' moves proposed by the learned potential PET-MAD-S 1.6, 4 runs (97 to 103 atoms): 172 to 453 s each on 16 vCPUs (AMD EPYC, Intel Xeon).", "r²SCAN response to a field in the DFT code, 4 runs (97 to 103 atoms): 22 s each on one H100.", "r²SCAN+rVV10 force constants in the DFT code, along moves proposed by the learned potential PET-MAD-S 1.6, 4 runs (97 to 103 atoms): 117 to 267 s each on 16 vCPUs (AMD EPYC, Intel Xeon)."]}